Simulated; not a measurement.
{"formula": "Fe3Pd4Au", "space_group": "Pmma", "property": "electric field gradients and quadrupole couplings", "method": {"name": "r²SCAN", "program": "our DFT code", "known_error": "These runs use our DFT code's usual PAW data, as the ground state did."}, "notes": ["The gradients are for atoms at rest. Vzz is the tensor's principal value of largest size. A coupling is the size of eQVzz/h, for the isotope's tabulated quadrupole moment Q (Stone, IAEA, INDC(NDS)-0833, 2021). A site's number counts its element's sites in the structure's order.", "Spin–orbit coupling is left out, which can move the gradients at and beside Au. In our tests it moved some heavy elements' by next to nothing, and Bi's in Bi₂Se₃ by over half.", "The gradients are those of the magnetic state, whose order, uneven filling of the orbitals or slight distortion can give a site a gradient or an asymmetry that the structure's symmetry forbids. Where it makes a site's atoms differ, the largest is given. An NQR line leaves out the hyperfine field of that order, which would split it.", "The remaining notes are on the crystal's structure and ground state.", "r²SCAN puts the magnetic metals Cr, Fe and Co too low in energy beside many of their compounds, so one that has been made can seem unstable, most of all where that element is among its competing phases.", "r²SCAN can give a metal moments that are too large, or that the real one lacks, and can choose the wrong order."], "structure": {"cell": {"a": 8.913, "b": 5.554, "c": 4.657}, "sites": [["Fe", "2a", 0, 0, 0], ["Fe", "2e", 0.25, 0, 0.3429], ["Fe", "2f", 0.25, 0.5, 0.3497], ["Pd", "4h", 0, 0.2424, 0.5], ["Pd", "4k", 0.25, 0.2444, 0.8499], ["Au", "2b", 0, 0.5, 0]], "relaxed_in": "r²SCAN", "starting_structure": "a calculated one from the Alexandria database"}, "values": {"sites": {"Fe1": {"Vzz_1e21_V_per_m2": -5.3, "asymmetry": 0.43}, "Fe2": {"Vzz_1e21_V_per_m2": -3.55, "asymmetry": 0.65}, "Fe3": {"Vzz_1e21_V_per_m2": -4.21, "asymmetry": 0.1}, "Pd1": {"Vzz_1e21_V_per_m2": 4.24, "asymmetry": 0.02, "isotope": "105Pd", "quadrupole_coupling_size_MHz": 67.7, "highest_NQR_line_MHz": 20.3}, "Pd2": {"Vzz_1e21_V_per_m2": 3.85, "asymmetry": 0.15, "isotope": "105Pd", "quadrupole_coupling_size_MHz": 61.4, "highest_NQR_line_MHz": 18.3}, "Au": {"Vzz_1e21_V_per_m2": -5.47, "asymmetry": 0.0, "Vzz_axis": "at 37° to its shortest bond (to Pd)", "isotope": "197Au", "quadrupole_coupling_size_MHz": 72.3, "highest_NQR_line_MHz": 36.2}}}, "ground_state": {"method": "r²SCAN", "program": "our DFT code", "energy_above_hull_meV_per_atom": 48, "magnetic_order": "ferromagnetic"}, "notes_on_the_results": {"notes": ["Among the atoms of Au, Vzz lies along 2 different directions.", "By Löwdin's projections in our DFT code, Au's d orbitals hold 9.69 electrons, and dxy + dx²−y² − (dxz + dyz)/2 − dz² is 0.00, with z along the axis of Vzz. These counts move charge from anions to cations, so they compare only between sites with like neighbours, and to about 0.03 electron. A positive imbalance makes Vzz more positive, but uneven p orbitals, which aren't counted, often outweigh it.", "The gradient at Pd1 and Pd2 is what is left of large parts that cancel. In our repeats of gradients over 0.3 × 10²¹ V/m² that passed our other checks, our DFT code's and VASP's sizes differed by over a quarter at 3 of 36 sites of Pd.", "The gradient at Au is less sure than the known error says. Those of linear gold(I) were 11 to 38% too small, and those of square-planar gold(III) up to 1.9 mm/s off, most of all where the measured one is near zero.", "At Fe1, Fe2, Fe3, Pd1 and Pd2, a coarser mesh of k-points may change the gradient by up to a quarter, or by 0.04 × 10²¹ V/m² where it is small."]}, "run_times": {"this_property": ["Our DFT code, r²SCAN single point with electric field gradients (16 atoms, 800 k-points, spin-polarised): 4.4 min on 16 vCPUs (Intel Xeon).", "Our DFT code, r²SCAN single point with electric field gradients on a coarser k-mesh as a check (16 atoms, 392 k-points, spin-polarised): 2.1 min on 16 vCPUs (Intel Xeon).", "Our DFT code, r²SCAN single point (16 atoms, 392 k-points, spin-polarised): 2.9 min on 16 vCPUs (Intel Xeon).", "Together these used 2.5 vCPU-hours."]}}